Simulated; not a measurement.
{"formula": "Ba2BiScTi2O9", "space_group": "Cmmm", "property": "spin–orbit splittings at the band edges", "method": {"name": "r²SCAN with spin–orbit coupling", "program": "dft", "known_error": "In our tests on 11 semiconductors with no atom heavier than tellurium, r²SCAN's split-off energies were typically 5% under the measured ones (in Carrier and Wei, arXiv:cond-mat/0403409), while its gaps are usually too narrow, and its spin splittings have had only one test against measurement (Sakano et al., arXiv:1205.3005)."}, "notes": ["The bands, and so the gap, were made self-consistent with spin–orbit coupling, with no atom moved.", "The crystal has an inversion, which with time reversal keeps every level twofold, so no band's spins are split.", "Coordinates of k are in the reciprocal axes of the conventional cell.", "The remaining notes are on the crystal's structure and ground state.", "With spin–orbit coupling a gap in r²SCAN is usually too narrow, so it needn't be nearer the real one than the gap without."], "values": {"r²SCAN_gap_without_the_coupling_eV": 2.62, "r²SCAN_gap_with_the_coupling_eV": 1.95, "valence_top_at": "zone-boundary point k = (0, 1, 0.5)", "conduction_bottom_at": "near k = (0.5, 0.5, 0.12)", "valence_spin_splitting_meV": 0, "valence_spin_splitting_coefficient_α_eV_Å": 0, "conduction_spin_splitting_meV": 0, "conduction_spin_splitting_coefficient_α_eV_Å": 0}, "structure": {"cell": {"a": 5.712, "b": 16.889, "c": 4.007}, "sites": [["Ba", "4i", 0, 0.3331, 0], ["Bi", "2a", 0, 0, 0], ["Sc", "2c", 0.5, 0, 0.5], ["Ti", "4j", 0, 0.1659, 0.5], ["O", "2b", 0.5, 0, 0], ["O", "4f", 0.25, 0.25, 0.5], ["O", "4i", 0, 0.1631, 0], ["O", "8q", 0.2294, 0.0831, 0.5]], "relaxed_in": "r²SCAN", "starting_structure": "a calculated one from the Alexandria database"}, "ground_state": {"method": "r²SCAN", "program": "dft", "energy_above_hull_meV_per_atom": 87, "magnetic_order": "none"}, "notes_on_the_results": {"notes": ["Without the coupling, the valence edge at the zone-boundary point k = (0, 1, 0.5) has three levels within 41 meV. With it, the second pair of levels there lies 18 meV lower than the first, and the third 46 meV lower. The closest fit to one threefold level has a split-off energy of 18 meV. That doesn't count as a value, since unrelated levels can fit so small an energy by chance.", "Without the coupling, the conduction edge isn't a threefold level that lies clear of the other bands, so it gets no split-off energy.", "The remaining notes are on the crystal's structure and ground state.", "Without spin–orbit coupling, a wide gap in r²SCAN of an oxide of Bi is typically within about 10% of the measured edge of absorption."]}, "run_times": {"this_property": ["r²SCAN+SOC single point with band energies (15 atoms, 48 k-points, with a search for the band edges over many further k-points): 16 s on 16 vCPUs (AMD EPYC)."]}}